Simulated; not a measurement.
{"formula": "Na2In2SiS6", "space_group": "Cc", "property": "an insulator's band gap by Slater's half-occupation idea, a semilocal stand-in for GW", "method": {"name": "the DFT-1/2 method, starting from the crystal as relaxed in r²SCAN", "program": "VASP 6.6.1; Quantum ESPRESSO 7.5 for the free atoms' tabulated potentials", "run_in": "PBEsol-1/2", "in_general": "Ferreira, Marques and Teles's method (2008) adds to PBEsol the change in an atom's potential on losing half an electron, cut off to give the widest gap. It is self-consistent, without spin–orbit coupling. Against Tran and Blaha's measured gaps (2017), ours average 0.3 eV too wide for 32 semiconductors (at worst 1.0), and too narrow for five wide-gap oxides (0.5), seven wide-gap halides (1.0), and copper(I) oxide and halides (0.9). Quantum ESPRESSO's atomic code gives that change in the potential, and VASP the levels. Our own scripts trim the change, add it to the PAW data, choose the shells and radii, and find the band edges.", "caveats": ["Its base functional and its rule for d shells were kept here partly because the alternatives overshot measured gaps further, and this crystal may have been among those compared."]}, "values": {"band_gap_in_PBEsol-1/2_in_eV": 3.66, "excess_of_the_least_direct_gap_over_the_band_gap_in_PBEsol-1/2_in_eV": 0}, "structure": {"cell": {"a": 12.023, "b": 7.901, "c": 12.318, "beta": 108.26}, "sites": [["Na", "4a", 0, 0.0718, 0], ["Na", "4a", 0.2199, 0.2915, 0.6811], ["In", "4a", 0.0433, 0.4116, 0.3175], ["In", "4a", 0.3606, 0.0524, 0.0157], ["Si", "4a", 0.2978, 0.2176, 0.2592], ["S", "4a", 0.0235, 0.279, 0.4901], ["S", "4a", 0.2235, 0.0071, 0.3188], ["S", "4a", 0.2243, 0.2354, 0.079], ["S", "4a", 0.256, 0.4432, 0.3359], ["S", "4a", 0.421, 0.2045, 0.6333], ["S", "4a", 0.4841, 0.2181, 0.3083]], "relaxed_in": "r²SCAN", "starting_structure": "a measured one from the Crystallography Open Database"}, "notes_on_the_results": {"notes": ["Band gap in PBEsol-1/2, by VASP, on the structure that r²SCAN gave: 3.66 eV, direct, at Γ.", "In plain PBEsol, the valence top's projection on the atoms' orbitals is 96% S p. Half an electron was taken from S 3p.", "The radius was scanned on a coarser k-mesh, where plain PBEsol gives a gap of 2.27 eV. With S 3p's potential cut off at 1.57, 1.83 and 2.14 Å, the gap is 3.32, 3.62 and 3.59 eV, so 1.95 Å was taken, at the peak of a curve through those.", "With the correction, the projection is 97% S p at the valence top, and 48% In s, 26% S p and 18% S s at the conduction bottom.", "Band gap in r²SCAN itself, by our DFT code in the ground state: 2.85 eV, direct, at Γ."]}, "run_times": {"this_calculation": ["VASP, PBEsol-1/2 ground state and band-edge search, with the coarser runs that choose the correction (22 atoms, 24 k-points): 11 min on 16 vCPUs (AMD EPYC)."]}}